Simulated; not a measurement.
{"material": "Sb(0001) on WSi₂(101) (molybdenum disilicide structure)", "family": "metal films on silicides and a germanide", "design": {"metal": "Sb(0001)", "substrate": "WSi2(101)"}, "interface": "Sb(0001) on WSi₂(101) (molybdenum disilicide structure)", "metal_structure": "α-arsenic", "model": "A clean film on a clean face, at 0 K. It is strained to a common cell with at least six of its atoms to a layer, and never to a smaller one or a multiple of that, even where the two lattices match, so it usually meets the face at many different sites. The work of adhesion is the work to part them, or twice the metal's surface energy if that is less. The contact angle follows from it by the Young–Dupré equation.", "method": "r²SCAN+rVV10 with PAW at 450 eV, in the DFT code. The learned potential PET-MAD searched for the face's reconstruction and the film's placing, and DFT relaxed the lowest that it found, with the ceramic's lower half held and the film's outer layers rigid. There is no dipole correction. The metal's surface energy is for the film's own strain, by r²SCAN+rVV10, with its own PAW datasets and a smooth cutoff centred on 300 eV. The crystal was strained in the plane as the film is, and its planes' spacing was relaxed. A slab of eight such planes, with one cell in the plane and so no room to reconstruct, was relaxed along its normal, and counted from that crystal. Left free, its planes had moved sideways by under 0.5 Å. With no strain that method gives 0.29 J/m², against 0.30 at 450 eV in the DFT code. Each material's crystal, the ceramic's surface energy and an insulator's band edges were calculated once beforehand, and aren't among this design's timed runs. The crystals and edges are from the DFT code, and a surface energy whose method isn't given above is from the DFT code.", "check_against_measurements": {"summary": "No measurement of wetting was found for these crystals, so the values are unchecked. On insulating oxides and halides, the same method's changes were 0.73 J/m² off, against 0.84 for predicting none.", "properties": {}}, "caution": "Some of these results are doubtful; see the notes after them.", "work_of_adhesion_J_per_m2": 0.47, "work_to_part_J_per_m2": 0.83, "work_to_part_before_sides_relax_J_per_m2": 1.08, "work_to_part_by_PET_MAD_J_per_m2": 0.61, "given_back_as_sides_relax_J_per_m2": {"film": 0.2, "ceramic": 0.05}, "contact_angle_degrees": 0, "metal_surface_energy_J_per_m2": 0.23, "ceramic_surface_energy_mean_of_both_faces_J_per_m2": 2.57, "first_layer_above_highest_ceramic_atom_angstrom": 2.14, "first_layer_to_nearest_ceramic_atom": {"Sb–Si": {"least_angstrom": 2.62, "mean_angstrom": 2.79, "film_atoms": 8, "film_atoms_near_the_least": 6, "near_means_within_angstrom": 0.35}, "Sb–W": {"least_angstrom": 2.94, "mean_angstrom": 3.47, "film_atoms": 8, "film_atoms_near_the_least": 4, "near_means_within_angstrom": 0.35}}, "in_the_top_angstrom_of_a_cell_of_the_bare_face": "1 Si and 1 W", "area_angstrom2": 121.6, "film_principal_strains": [-0.0262, -0.0379], "angle_as_laid_between_film_shortest_in_plane_bond_and_face_shortest_repeat_degrees": 30.3, "k_mesh": [3, 2, 1], "crystals": ["WSi₂ is indexed in I4/mmm, with a = 3.205 Å, c = 7.796 Å, as DFT relaxed it. It started from the Crystallography Open Database's entry 1532195, which PET-MAD relaxed first.", "Sb is indexed in R-3m, with a = 4.328 Å, c = 11.344 Å, as DFT relaxed it. It started from the Crystallography Open Database's entry 9009655, which PET-MAD relaxed first."], "structure_relaxed_by_PET_MAD": {"cell_angstrom": [[-7.878, 2.996, 0.0], [-1.188, -14.98, 0.0], [0.0, 0.0, 30.271]], "elements": ["Si", "Si", "Si", "Si", "Si", "Si", "Si", "Si", "Si", "W", "W", "W", "W", "W", "W", "W", "W", "W", "Si", "Si", "Si", "Si", "Si", "Si", "Si", "Si", "Si", "Si", "Si", "Si", "Si", "Si", "Si", "Si", "Si", "Si", "W", "W", "W", "W", "W", "W", "W", "W", "W", "Si", "Si", "Si", "Si", "Si", "Si", "Si", "Si", "Si", "Si", "Si", "Si", "Si", "Si", "Si", "Si", "Si", "Si", "W", "W", "W", "W", "W", "W", "W", "W", "W", "Si", "Si", "Si", "Si", "Si", "Si", "Si", "Si", "Si", "Sb", "Sb", "Sb", "Sb", "Sb", "Sb", "Sb", "Sb", "Sb", "Sb", "Sb", "Sb", "Sb", "Sb", "Sb", "Sb", "Sb", "Sb", "Sb", "Sb", "Sb", "Sb", "Sb", "Sb", "Sb", "Sb", "Sb", "Sb", "Sb", "Sb", "Sb", "Sb", "Sb", "Sb", "Sb", "Sb", "Sb", "Sb", "Sb", "Sb", "Sb", "Sb", "Sb", "Sb", "Sb", "Sb", "Sb", "Sb"], "positions_angstrom": [[-7.823, -10.742, 5.5], [-6.684, -7.746, 5.5], [-3.314, -10.742, 5.5], [-5.544, -4.75, 5.5], [-2.175, -7.746, 5.5], [-4.405, -1.754, 5.5], [-1.035, -4.75, 5.5], [-4.453, -13.738, 5.5], [-7.774, 1.242, 5.5], [-5.603, -9.873, 6.45], [-4.464, -6.877, 6.45], [-1.094, -9.873, 6.45], [-3.324, -3.881, 6.45], [-7.833, -3.881, 6.45], [-2.185, -0.885, 6.45], [-6.694, -0.885, 6.45], [-2.234, -12.869, 6.45], [-5.554, 2.111, 6.45], [-7.89, -9.003, 7.328], [-6.75, -6.007, 7.328], [-3.381, -9.003, 7.328], [-5.611, -3.011, 7.328], [-2.241, -6.007, 7.328], [-4.471, -0.015, 7.328], [-1.102, -3.011, 7.328], [-4.52, -11.999, 7.328], [-7.841, 2.981, 7.328], [-6.771, -11.143, 8.339], [-5.631, -8.147, 8.339], [-2.262, -11.143, 8.339], [-4.492, -5.151, 8.339], [-1.122, -8.147, 8.339], [-3.353, -2.155, 8.339], [-7.862, -2.155, 8.339], [-2.213, 0.842, 8.339], [-6.722, 0.842, 8.339], [-4.509, -10.288, 9.342], [-3.37, -7.292, 9.342], [-7.878, -7.292, 9.342], [-2.23, -4.296, 9.342], [-6.739, -4.296, 9.342], [-1.091, -1.3, 9.342], [-5.6, -1.3, 9.342], [-1.139, -13.284, 9.342], [-4.46, 1.696, 9.342], [-6.766, -9.43, 10.343], [-5.629, -6.437, 10.353], [-2.266, -9.43, 10.345], [-4.487, -3.434, 10.349], [-1.119, -6.433, 10.344], [-3.351, -0.441, 10.348], [-7.858, -0.436, 10.331], [-3.399, -12.42, 10.344], [-6.719, 2.554, 10.339], [-5.648, -11.591, 11.32], [-4.498, -8.571, 11.332], [-1.121, -11.561, 11.304], [-3.365, -5.581, 11.316], [-7.86, -5.597, 11.312], [-2.219, -2.574, 11.318], [-6.716, -2.577, 11.308], [-1.077, 0.421, 11.314], [-5.584, 0.403, 11.309], [-7.912, -10.719, 12.309], [-6.769, -7.727, 12.234], [-3.404, -10.711, 12.242], [-5.616, -4.72, 12.339], [-2.246, -7.694, 12.27], [-4.484, -1.718, 12.239], [-1.123, -4.725, 12.27], [-3.342, 1.284, 12.312], [-7.858, 1.276, 12.211], [-5.685, -9.857, 13.134], [-4.558, -6.882, 13.187], [-1.188, -9.84, 13.175], [-3.379, -3.798, 13.128], [-7.896, -3.856, 13.085], [-2.248, -0.842, 13.161], [-6.78, -0.827, 13.164], [-2.295, -12.768, 13.102], [-5.683, 2.071, 13.14], [-5.9, -4.539, 15.189], [-9.888, -3.031, 14.819], [-9.224, -7.124, 15.771], [-8.412, -11.249, 15.133], [-7.814, -15.438, 15.748], [-13.027, -5.538, 15.447], [-12.502, -9.871, 15.103], [-11.777, -13.936, 15.548], [-6.702, -6.692, 17.009], [-10.688, -5.164, 17.19], [-10.092, -9.584, 16.871], [-9.33, -13.404, 17.033], [-7.669, -2.868, 16.811], [-6.083, -10.944, 16.874], [-13.208, -11.96, 17.066], [-11.426, -1.356, 16.956], [-5.074, -2.323, 19.479], [-9.013, -0.825, 19.479], [-8.326, -4.945, 19.479], [-7.638, -9.064, 19.479], [-6.95, -13.184, 19.479], [-12.265, -3.447, 19.479], [-11.577, -7.566, 19.479], [-10.889, -11.686, 19.479], [-5.929, -4.57, 20.99], [-9.868, -3.072, 20.99], [-9.18, -7.192, 20.99], [-8.492, -11.311, 20.99], [-7.804, -15.431, 20.99], [-13.119, -5.694, 20.99], [-12.431, -9.813, 20.99], [-11.744, -13.933, 20.99], [-6.783, -6.817, 23.261], [-10.722, -5.319, 23.261], [-10.035, -9.439, 23.261], [-9.347, -13.558, 23.261], [-7.471, -2.698, 23.261], [-6.095, -10.937, 23.261], [-13.286, -12.06, 23.261], [-11.41, -1.2, 23.261], [-5.074, -2.323, 24.771], [-9.013, -0.825, 24.771], [-8.326, -4.945, 24.771], [-7.638, -9.064, 24.771], [-6.95, -13.184, 24.771], [-12.265, -3.447, 24.771], [-11.577, -7.566, 24.771], [-10.889, -11.686, 24.771]]}, "structure_relaxed_by_DFT": {"cell_angstrom": [[-7.878, 2.996, 0.0], [-1.188, -14.98, 0.0], [0.0, 0.0, 30.271]], "elements": ["Si", "Si", "Si", "Si", "Si", "Si", "Si", "Si", "Si", "W", "W", "W", "W", "W", "W", "W", "W", "W", "Si", "Si", "Si", "Si", "Si", "Si", "Si", "Si", "Si", "Si", "Si", "Si", "Si", "Si", "Si", "Si", "Si", "Si", "W", "W", "W", "W", "W", "W", "W", "W", "W", "Si", "Si", "Si", "Si", "Si", "Si", "Si", "Si", "Si", "Si", "Si", "Si", "Si", "Si", "Si", "Si", "Si", "Si", "W", "W", "W", "W", "W", "W", "W", "W", "W", "Si", "Si", "Si", "Si", "Si", "Si", "Si", "Si", "Si", "Sb", "Sb", "Sb", "Sb", "Sb", "Sb", "Sb", "Sb", "Sb", "Sb", "Sb", "Sb", "Sb", "Sb", "Sb", "Sb", "Sb", "Sb", "Sb", "Sb", "Sb", "Sb", "Sb", "Sb", "Sb", "Sb", "Sb", "Sb", "Sb", "Sb", "Sb", "Sb", "Sb", "Sb", "Sb", "Sb", "Sb", "Sb", "Sb", "Sb", "Sb", "Sb", "Sb", "Sb", "Sb", "Sb", "Sb", "Sb"], "positions_angstrom": [[-7.823, -10.742, 5.5], [-6.684, -7.746, 5.5], [-3.314, -10.742, 5.5], [-5.544, -4.75, 5.5], [-2.175, -7.746, 5.5], [-4.405, -1.754, 5.5], [-1.035, -4.75, 5.5], [-4.453, -13.738, 5.5], [-7.774, 1.242, 5.5], [-5.603, -9.873, 6.45], [-4.464, -6.877, 6.45], [-1.094, -9.873, 6.45], [-3.324, -3.881, 6.45], [-7.833, -3.881, 6.45], [-2.185, -0.885, 6.45], [-6.694, -0.885, 6.45], [-2.234, -12.869, 6.45], [-5.554, 2.111, 6.45], [-7.89, -9.003, 7.328], [-6.75, -6.007, 7.328], [-3.381, -9.003, 7.328], [-5.611, -3.011, 7.328], [-2.241, -6.007, 7.328], [-4.471, -0.015, 7.328], [-1.102, -3.011, 7.328], [-4.52, -11.999, 7.328], [-7.841, 2.981, 7.328], [-6.771, -11.143, 8.339], [-5.631, -8.147, 8.339], [-2.262, -11.143, 8.339], [-4.492, -5.151, 8.339], [-1.122, -8.147, 8.339], [-3.353, -2.155, 8.339], [-7.862, -2.155, 8.339], [-2.213, 0.842, 8.339], [-6.722, 0.842, 8.339], [-4.509, -10.288, 9.342], [-3.37, -7.292, 9.342], [-7.878, -7.292, 9.342], [-2.23, -4.296, 9.342], [-6.739, -4.296, 9.342], [-1.091, -1.3, 9.342], [-5.6, -1.3, 9.342], [-1.139, -13.284, 9.342], [-4.46, 1.696, 9.342], [-6.757, -9.428, 10.325], [-5.626, -6.433, 10.347], [-2.259, -9.428, 10.332], [-4.489, -3.437, 10.345], [-1.12, -6.43, 10.338], [-3.351, -0.448, 10.331], [-7.851, -0.439, 10.327], [-3.402, -12.425, 10.332], [-6.719, 2.558, 10.324], [-5.665, -11.595, 11.317], [-4.51, -8.566, 11.337], [-1.136, -11.563, 11.296], [-3.38, -5.574, 11.323], [-7.868, -5.577, 11.328], [-2.23, -2.57, 11.327], [-6.732, -2.584, 11.328], [-1.094, 0.421, 11.306], [-5.592, 0.428, 11.322], [-7.938, -10.697, 12.243], [-6.796, -7.714, 12.211], [-3.44, -10.705, 12.219], [-5.636, -4.718, 12.34], [-2.276, -7.693, 12.245], [-4.516, -1.706, 12.214], [-1.15, -4.707, 12.248], [-3.366, 1.288, 12.277], [-7.884, 1.296, 12.196], [-5.723, -9.868, 13.106], [-4.574, -6.874, 13.187], [-1.239, -9.839, 13.149], [-3.392, -3.777, 13.138], [-7.951, -3.84, 13.134], [-2.266, -0.813, 13.151], [-6.818, -0.816, 13.143], [-2.321, -12.765, 13.093], [-5.724, 2.112, 13.176], [-5.932, -4.507, 15.289], [-9.991, -3.062, 14.806], [-9.143, -7.184, 15.751], [-8.59, -11.342, 15.102], [-7.787, -15.47, 15.733], [-13.005, -5.603, 15.393], [-12.554, -9.786, 15.07], [-11.711, -14.042, 15.498], [-6.659, -6.74, 16.992], [-10.615, -5.137, 17.054], [-10.126, -9.574, 16.892], [-9.336, -13.519, 17.114], [-7.755, -2.826, 16.836], [-6.259, -10.969, 16.824], [-13.158, -11.996, 16.94], [-11.431, -1.375, 17.043], [-5.057, -2.358, 19.428], [-8.996, -0.86, 19.428], [-8.308, -4.98, 19.428], [-7.62, -9.099, 19.428], [-6.933, -13.219, 19.428], [-12.247, -3.482, 19.428], [-11.56, -7.601, 19.428], [-10.872, -11.721, 19.428], [-5.911, -4.605, 20.938], [-9.85, -3.107, 20.938], [-9.163, -7.227, 20.938], [-8.475, -11.346, 20.938], [-7.787, -15.466, 20.938], [-13.102, -5.729, 20.938], [-12.414, -9.848, 20.938], [-11.726, -13.968, 20.938], [-6.766, -6.852, 23.21], [-10.705, -5.354, 23.21], [-10.017, -9.474, 23.21], [-9.33, -13.593, 23.21], [-7.454, -2.732, 23.21], [-6.078, -10.972, 23.21], [-13.269, -12.095, 23.21], [-11.393, -1.234, 23.21], [-5.057, -2.358, 24.72], [-8.996, -0.86, 24.72], [-8.308, -4.98, 24.72], [-7.62, -9.099, 24.72], [-6.933, -13.219, 24.72], [-12.247, -3.482, 24.72], [-11.56, -7.601, 24.72], [-10.872, -11.721, 24.72]]}, "work_of_adhesion_is_capped": "The calculated work to part is larger than the metal's own work of cohesion, so the work of adhesion is the latter. The work to part is the interface's, and a margin of under about 0.1 J/m² doesn't settle which would break first.", "notes_on_the_results": {"warnings": ["To fit the cell, the film's area is reduced by over 5%. The metal's surface energy is that strained film's. The comparison with measurements used unstrained ones, so it doesn't test this one.", "The work to part, the contact angle and any cap on the work of adhesion are the strained film's too. A thick film or a drop would shed the strain, and its values would need a less strained cell."]}, "run_times": ["search of a film's placings with PET-MAD (129 atoms): 141 s on 16 vCPUs (AMD EPYC).", "r²SCAN+rVV10 relaxation of a slab, 5 runs (48 to 129 atoms): 31 to 341 s each on 16 vCPUs (AMD EPYC, Intel Xeon).", "r²SCAN+rVV10 relaxation of a metal's crystal and slab, 4 runs (8 atoms): 15 to 86 s each on 16 vCPUs (AMD EPYC, Intel Xeon)."]}